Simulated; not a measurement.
{"material": "amorphous Si₅₉Al₃₂Ti₉ oxide", "family": "silicate glasses and oxynitrides", "design": {"base": "Si", "second": "Al", "second_percent": 32, "third": "Ti", "third_percent": 9, "fourth": null, "fourth_percent": 0, "nitrogen": 0}, "nominal_atomic_percent": {"Al": 11.27, "O": 64.79, "Si": 20.77, "Ti": 3.17}, "method": "One cell of this glass, which learned potentials quenched from the melt and DFT then relaxed. One cell's values scatter about the glass's. Springs kept the hot anions from pairing. So fast a quench leaves more disorder than a real glass has, and the composition may really crystallise or unmix. VASP then calculated the cells in r²SCAN+rVV10 at one k-point, without spin. A cell counts as relaxed if no force is over 0.15 eV/Å. A learned potential proposes how the ions follow a strain or a field, and directions in which it slides are pinned. That can leave one cell's modulus a fifth too high. The moduli are Voigt's averages, an upper bound. Neighbours are counted within 1.32 times the cation's usual distance to its three nearest anions, and their means are over the cations. The mean bond length averages each kind of bond's median. The formation energy is from the elements' crystals and molecules, whose runs had their own cutoff and k-meshes, with no correction. The electrons' responses are plain r²SCAN's. The spectrum is of independent electrons on a finer mesh, with the empty bands raised by HSE06's shift. Tauc's line is fitted where α is 30,000 to 100,000 per cm, and no gap is given where it ends well below the cells' lowest transitions. The index is at 633 nm, from ε∞ in a finite field, with that spectrum's dispersion.", "check_against_measurements": {"summary": "Against measurements on dense films and bulk glasses of oxides and oxynitrides, this method's mean error, and its root-mean-square error in a change, were: density 1% low and 5% (45 cases); Young's modulus 18% low and 21% (29 cases); index 1% high and 3% (34 cases); dielectric constant κ 3% low and 37% (76 cases); Tauc gap 13% low and 23% (31 cases, and 1 with no value). Over amorphous materials of all sorts, they were 1% high and 2% for 50 bond lengths, and 1% high and 13% for 53 coordination numbers. No formation energy or thermal conductivity was compared.", "properties": {"density": {"bar": "met", "least_change_taken_as_resolved": "12%"}, "Young's modulus": {"bar": "missed, with an error in a change of 21% (23% among films), against a bar of 11% and 64% for predicting no change", "least_change_taken_as_resolved": "26%"}, "refractive index": {"bar": "missed, with an error in a change of 4.1% among films, against a bar of 3.5% and 19% for predicting no change", "least_change_taken_as_resolved": "7%"}, "dielectric constant κ": {"bar": "missed, with an error in a change of 37% (45% among films), against a bar of 15% and 90% for predicting no change", "least_change_taken_as_resolved": "45%"}, "Tauc gap": {"bar": "missed, with an error in a change of 23%, against a bar of 9% and 39% for predicting no change", "least_change_taken_as_resolved": "26%"}, "mean bond length": {"bar": "missed, with an error in a change of 2.7% among films, against a bar of 2% and 22% for predicting no change", "least_change_taken_as_resolved": "4%"}, "mean coordination number": {"bar": "missed, with an error in a change of 13% (15% among films), against a bar of 10% and 69% for predicting no change", "least_change_taken_as_resolved": "17%"}}}, "atoms_in_the_cell": {"Al": 10, "O": 63, "Si": 21, "Ti": 3}, "density_g_per_cm3": 2.473, "youngs_modulus_gpa": 71.413, "mean_coordination": 4.029, "mean_bond_length_angstrom": 1.672, "formation_energy_ev_per_atom": -3.015, "bulk_modulus_gpa": 52.341, "shear_modulus_gpa": 28.058, "failures": [], "structure_from_the_learned_potential": {"cubic_cell_side_angstrom": 11.058, "positions_angstrom": {"Al": [[1.404, 0.046, 3.546], [2.42, 5.087, 5.051], [6.442, 8.217, 4.453], [1.127, 9.214, 0.987], [8.48, 4.393, 4.383], [7.252, 0.553, 1.11], [6.618, 3.766, 1.827], [8.428, 10.821, 4.938], [4.336, 3.604, 6.864], [5.312, 10.471, 9.83]], "O": [[6.842, 0.36, 10.499], [5.431, 2.291, 6.509], [5.005, 5.154, 7.095], [9.606, 2.513, 10.091], [9.451, 7.07, 6.659], [2.868, 10.174, 3.477], [10.792, 8.624, 0.122], [1.967, 10.171, 10.907], [0.888, 3.662, 9.27], [0.333, 10.406, 2.22], [4.165, 7.864, 3.1], [3.331, 4.016, 10.468], [5.352, 9.742, 4.283], [2.499, 5.986, 3.604], [9.807, 4.137, 7.958], [3.294, 3.237, 2.667], [8.627, 10.58, 1.369], [7.453, 2.065, 8.26], [2.451, 1.025, 1.489], [3.603, 5.975, 1.236], [9.411, 6.588, 9.581], [8.818, 10.997, 8.858], [6.921, 7.581, 2.919], [9.746, 3.231, 4.255], [7.44, 5.592, 7.69], [1.076, 2.013, 3.374], [4.287, 0.422, 10.729], [10.716, 1.622, 7.945], [10.473, 10.082, 7.13], [3.568, 8.482, 5.597], [6.9, 0.663, 4.804], [9.006, 6.867, 1.502], [0.499, 5.89, 0.519], [5.676, 4.486, 0.614], [6.049, 0.325, 2.302], [5.826, 7.549, 7.987], [3.139, 3.134, 7.982], [6.353, 6.903, 5.549], [8.065, 8.972, 5.026], [4.951, 8.833, 10.102], [1.245, 3.336, 0.97], [4.643, 6.219, 9.924], [7.74, 2.403, 1.127], [2.162, 1.635, 9.979], [0.348, 4.594, 2.928], [0.963, 10.779, 5.173], [1.104, 3.947, 5.282], [1.333, 8.524, 6.763], [8.76, 0.733, 6.363], [3.298, 7.844, 8.253], [10.185, 1.534, 1.451], [8.935, 6.444, 4.219], [2.476, 6.158, 6.385], [10.572, 8.621, 4.89], [9.528, 0.196, 3.717], [7.714, 4.905, 2.798], [7.573, 3.743, 5.668], [6.1, 10.828, 8.289], [3.789, 3.807, 5.103], [5.817, 3.219, 3.257], [4.379, 1.29, 4.163], [9.749, 4.107, 1.021], [1.893, 7.951, 1.862]], "Si": [[3.778, 9.055, 4.112], [2.728, 0.498, 10.97], [2.985, 6.905, 2.397], [9.333, 2.614, 0.606], [2.703, 7.681, 6.765], [0.255, 3.425, 4.066], [9.264, 7.765, 5.252], [9.762, 0.365, 7.62], [6.111, 6.278, 7.031], [4.664, 7.615, 9.116], [5.64, 0.323, 3.832], [2.443, 3.137, 9.411], [8.082, 6.538, 2.725], [9.889, 0.082, 2.163], [4.317, 5.161, 0.033], [2.054, 2.462, 2.037], [0.393, 9.528, 5.973], [7.331, 0.59, 8.926], [10.552, 2.99, 8.816], [4.369, 2.908, 3.848], [0.234, 4.553, 1.327]], "Ti": [[9.136, 5.824, 7.989], [10.164, 7.024, 0.097], [7.146, 2.166, 6.418]]}}, "structure_relaxed_by_dft": {"cubic_cell_side_angstrom": 11.053, "positions_angstrom": {"Al": [[1.433, 0.076, 3.506], [2.42, 5.089, 5.067], [6.47, 8.225, 4.479], [1.1, 9.202, 1.014], [8.464, 4.413, 4.382], [7.251, 0.564, 1.115], [6.617, 3.764, 1.827], [8.421, 10.824, 4.951], [4.338, 3.593, 6.857], [5.323, 10.456, 9.866]], "O": [[6.843, 0.358, 10.5], [5.421, 2.272, 6.505], [5.017, 5.141, 7.077], [9.596, 2.495, 10.086], [9.482, 7.041, 6.633], [2.88, 10.169, 3.471], [10.756, 8.649, 0.131], [1.979, 10.148, 10.948], [0.884, 3.628, 9.275], [0.327, 10.413, 2.222], [4.156, 7.852, 3.076], [3.321, 3.995, 10.483], [5.365, 9.73, 4.268], [2.504, 5.962, 3.607], [9.811, 4.095, 7.926], [3.299, 3.245, 2.655], [8.627, 10.583, 1.36], [7.441, 2.058, 8.261], [2.425, 1.026, 1.524], [3.566, 5.967, 1.225], [9.413, 6.572, 9.548], [8.796, 10.963, 8.837], [6.922, 7.597, 2.933], [9.726, 3.245, 4.25], [7.458, 5.574, 7.695], [1.067, 2.042, 3.373], [4.302, 0.405, 10.788], [10.722, 1.578, 7.954], [10.42, 10.057, 7.05], [3.609, 8.468, 5.588], [6.886, 0.661, 4.819], [8.99, 6.852, 1.479], [0.488, 5.91, 0.508], [5.665, 4.484, 0.62], [6.051, 0.339, 2.308], [5.843, 7.525, 8.004], [3.144, 3.138, 7.986], [6.384, 6.9, 5.56], [8.095, 8.973, 5.034], [4.973, 8.812, 10.122], [1.23, 3.351, 0.968], [4.618, 6.201, 9.912], [7.729, 2.41, 1.126], [2.19, 1.617, 9.999], [0.326, 4.618, 2.923], [0.947, 10.803, 5.124], [1.095, 3.962, 5.281], [1.364, 8.58, 6.741], [8.741, 0.757, 6.365], [3.318, 7.865, 8.243], [10.178, 1.552, 1.466], [8.939, 6.438, 4.197], [2.458, 6.178, 6.389], [10.613, 8.584, 4.84], [9.497, 0.208, 3.718], [7.697, 4.911, 2.792], [7.555, 3.757, 5.664], [6.072, 10.807, 8.302], [3.781, 3.805, 5.104], [5.82, 3.218, 3.261], [4.366, 1.292, 4.16], [9.732, 4.121, 1.002], [1.856, 7.937, 1.89]], "Si": [[3.79, 9.042, 4.096], [2.736, 0.482, 11.005], [2.965, 6.893, 2.4], [9.325, 2.621, 0.606], [2.715, 7.703, 6.757], [0.241, 3.445, 4.064], [9.294, 7.751, 5.23], [9.747, 0.345, 7.605], [6.131, 6.263, 7.034], [4.67, 7.606, 9.122], [5.632, 0.325, 3.837], [2.443, 3.12, 9.417], [8.069, 6.541, 2.711], [9.88, 0.093, 2.17], [4.301, 5.151, 0.036], [2.04, 2.487, 2.039], [0.402, 9.538, 5.919], [7.315, 0.578, 8.92], [10.545, 2.958, 8.81], [4.365, 2.913, 3.845], [0.219, 4.574, 1.32]], "Ti": [[9.163, 5.796, 7.966], [10.148, 7.037, 0.076], [7.145, 2.176, 6.415]]}}, "run_times": ["melt and quench on the learned potential PET-MAD-S 1.6, 3 runs (102 atoms): 4,307 to 4,363 s each on 4 vCPUs (AMD EPYC).", "r²SCAN+rVV10 relaxation in VASP, 6 runs (97 to 102 atoms): 253 to 1,231 s each on 16 vCPUs (AMD EPYC, Intel Xeon).", "r²SCAN response to a field in VASP, 4 runs (100 to 102 atoms): 703 to 1,013 s each on 16 vCPUs (Intel Xeon).", "r²SCAN response to a field in VASP (again, by damped steps, as the Born charges had missed their sum rule), 3 runs (102 atoms): 1,058 to 3,165 s each on 16 vCPUs (AMD EPYC, Intel Xeon).", "r²SCAN+rVV10 force constants in VASP, 4 runs (100 to 102 atoms): 475 to 789 s each on 16 vCPUs (Intel Xeon).", "r²SCAN+rVV10 elastic constants in VASP, 6 runs (97 to 102 atoms): 784 to 1,452 s each on 16 vCPUs (AMD EPYC, Intel Xeon).", "HSE06 levels in VASP, 4 runs (100 to 102 atoms): 109 to 209 s each on 16 vCPUs (AMD EPYC, Intel Xeon).", "r²SCAN optical spectrum in VASP, 4 runs (100 to 102 atoms): 486 to 738 s each on 16 vCPUs (AMD EPYC, Intel Xeon).", "melt and quench on the learned potential PET-MAD-S 1.6 (with VASP's single points, to correct its pressure), 3 runs (97 to 102 atoms): 5,344 to 5,650 s each on 4 vCPUs (AMD EPYC)."]}